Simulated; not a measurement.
{"series": "cyclo[C(CH3)(NCH3)N(CH3)SiH]* → SiHN(C(CH3)(NCH3))(CH3)*, on the clean faces of conductors", "what_changes": "the face", "about": "These values are gathered from the members' own records, and the series may have further members that aren't given here. A pair of members is compared in the methods that have both. The methods disagree on it if two put it in opposite orders, each by more than any stated margin, and it's otherwise too close to tell if one is within that margin. Signs are counted likewise. A percentage is null where the mean size is within the margin. Agreement between methods doesn't show that they're right.", "quantities": [{"quantity": "the reaction's energy, in eV", "methods_and_checks": ["Plane-wave PAW DFT. rev-vdW-DF2 made the structures and vibrations, from starts that learned potentials proposed, and r²SCAN+rVV10, optB88-vdW and RPBE are single points on those structures. optB88-vdW is close kin to rev-vdW-DF2, so their agreement shows little, and RPBE has no dispersion, so it binds large fragments too weakly. A star marks what is adsorbed. Each fragment is alone in its cell on a clean face, where a film that grows is crowded and rough. Energies are electronic, with no zero-point energy unless they say so. Against 9 binding energies of H, O and small molecules on Ru, Rh and Ir, derived from measurements, the mean absolute error was 0.33 eV (29% of the mean size) in rev-vdW-DF2, 0.49 (43%) in r²SCAN+rVV10, 0.33 (29%) in optB88-vdW and 0.29 (25%) in RPBE. In rev-vdW-DF2, all of them were too strong. RPBE's error is mostly that of NH₃ and two alkanes, which it binds too weakly or not at all. In rev-vdW-DF2, 7 differences between them of over 0.2 eV (0.61 on average) were 25% off, and 100% had the right sign. So rev-vdW-DF2 missed our pass mark (0.2 eV and 25%, with differences under 50% off and 85% right in sign). Trends between faces are barely tested. No measured case had a halogen, a precursor or a large ligand, or was on Mo or a compound."], "members": [{"member": "Co(0001)", "rev-vdW-DF2": -0.66, "r²SCAN+rVV10": -0.77, "optB88-vdW": -0.78, "RPBE": -0.88}, {"member": "Ir(111)", "rev-vdW-DF2": -0.95, "r²SCAN+rVV10": -1.06, "optB88-vdW": -0.97, "RPBE": -1.06}, {"member": "Ni(111)", "rev-vdW-DF2": -0.77, "r²SCAN+rVV10": -0.78, "optB88-vdW": -0.9, "RPBE": -0.95}, {"member": "NiSi(010)", "rev-vdW-DF2": -0.63, "r²SCAN+rVV10": -0.7, "optB88-vdW": -0.65, "RPBE": -0.5}], "agreement": {"margin": 0.05, "all methods but RPBE": {"on_each_member's_sign": {"agree": 4, "disagree": 0}, "on_each_pair's_order": {"agree": 4, "disagree": 0, "too_close_to_tell": 2}}, "all methods": {"on_each_member's_sign": {"agree": 4, "disagree": 0}, "on_each_pair's_order": {"agree": 4, "disagree": 0, "too_close_to_tell": 2}}, "r²SCAN+rVV10 against rev-vdW-DF2": {"on_each_member's_sign": {"agree": 4, "disagree": 0}, "on_each_pair's_order": {"agree": 4, "disagree": 0, "too_close_to_tell": 2}, "mean_difference": -0.075, "mean_absolute_difference_as_percent_of_the_mean_size": 10.0, "mean_absolute_difference_in_changes_between_members_as_percent_of_their_mean_size": 31.8}, "optB88-vdW against rev-vdW-DF2": {"on_each_member's_sign": {"agree": 4, "disagree": 0}, "on_each_pair's_order": {"agree": 5, "disagree": 0, "too_close_to_tell": 1}, "mean_difference": -0.0725, "mean_absolute_difference_as_percent_of_the_mean_size": 9.6, "mean_absolute_difference_in_changes_between_members_as_percent_of_their_mean_size": 40.2}, "RPBE against rev-vdW-DF2": {"on_each_member's_sign": {"agree": 4, "disagree": 0}, "on_each_pair's_order": {"agree": 5, "disagree": 0, "too_close_to_tell": 1}, "mean_difference": -0.095, "mean_absolute_difference_as_percent_of_the_mean_size": 21.3, "mean_absolute_difference_in_changes_between_members_as_percent_of_their_mean_size": 104.7}}}, {"quantity": "the barrier, as the rise from the reactants to the highest of them, the top and the products, in eV", "methods_and_checks": ["Plane-wave PAW DFT. rev-vdW-DF2 made the structures and vibrations, from starts that learned potentials proposed, and r²SCAN+rVV10, optB88-vdW and RPBE are single points on those structures. optB88-vdW is close kin to rev-vdW-DF2, so their agreement shows little, and RPBE has no dispersion, so it binds large fragments too weakly. A star marks what is adsorbed. Each fragment is alone in its cell on a clean face, where a film that grows is crowded and rough. Energies are electronic, with no zero-point energy unless they say so. Against 15 barriers of small molecules on Ru, Rh, Ir and NiAl, derived from measurements (three are those of functionals that match molecular beams, one of them RPBE), the mean absolute error was 0.41 eV (46% of the mean size) in rev-vdW-DF2, 0.50 (55%) in r²SCAN+rVV10, 0.35 (39%) in optB88-vdW and 0.16 (18%) in RPBE. On average rev-vdW-DF2 put the 7 from the gas 0.56 eV (77%) too low, the 5 splittings on the surface 0.29 eV (31%) too low and the 3 recombinations 0.28 eV (22%) too high. In rev-vdW-DF2, 29 differences between them of over 0.2 eV (0.87 on average) were 58% off, and 86% had the right sign. So rev-vdW-DF2 missed our pass mark (0.2 eV and 25%, with differences under 50% off and 85% right in sign). RPBE met it. Trends between faces are barely tested. No measured case had a halogen, a precursor or a large ligand, or was on Mo or a silicide."]}]}